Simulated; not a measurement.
{"formula": "C13H15NO6", "space_group": "P2_1", "property": "relaxed structure and formation energy", "method": {"name": "r²SCAN+rVV10", "program": "dft", "known_error": "On molecular and organic crystals with hydrogen in our tests, none with a Hubbard U, it put 14 formation energies 0.1 eV per atom below their measured enthalpies, and made volumes 5% too small, on average. Its competing phases and elements may have used any of our builds. Put on one zero, their energies agreed within 0.13 meV per atom in nine of ten, but about one magnetic run in fifty ended in another state."}, "notes": ["The hull is built from a list of measured and predicted phases of these elements, in the same method. Most of those were relaxed by a learned potential and then loosely by DFT, which in a few left the potential's cell as it was.", "The formation energy leaves out zero-point energy, which matters with so much hydrogen.", "The cohesive energy is relative to free atoms, and not to free molecules.", "An organic compound can lie far above the hull and still keep, since its bonds change only over high barriers.", "The groups are judged by their atoms' distances, and leave out bonds to metals.", "A label such as C1 counts that element's sites, in the structure's order.", "The formation energy is relative to graphite, H₂ molecules, O₂ molecules and N₂ molecules.", "Our list of phases has no other structure of this formula, so none was compared.", "In a crystal of molecules, the gap in r²SCAN+rVV10 was typically 35 to 45% narrower than by G₀W₀ in our tests."], "structure": {"cell": {"a": 5.198, "b": 7.794, "c": 14.515, "beta": 95.76}, "sites": [["C", "2a", 0.0297, 0.0006, 0.4241], ["C", "2a", 0.0521, 0.5798, 0.9971], ["C", "2a", 0.0674, 0.571, 0.9023], ["C", "2a", 0.1056, 0.1931, 0.2419], ["C", "2a", 0.1011, 0.3338, 0.609], ["C", "2a", 0.1164, 0.3322, 0.7161], ["C", "2a", 0.1204, 0.6567, 0.6154], ["C", "2a", 0.1477, 0.6534, 0.7209], ["C", "2a", 0.2426, 0.5, 0.0559], ["C", "2a", 0.2663, 0.4858, 0.864], ["C", "2a", 0.266, 0.485, 0.7606], ["C", "2a", 0.4452, 0.4148, 0.0198], ["C", "2a", 0.4568, 0.4084, 0.9247], ["H", "2a", -0.0174, 0.2237, 0.5839], ["H", "2a", 0.0471, 0.0018, 0.4997], ["H", "2a", 0.022, 0.7744, 0.5913], ["H", "2a", 0.0807, 0.8235, 0.2641], ["H", "2a", 0.1075, 0.1479, 0.9771], ["H", "2a", 0.2267, 0.0014, 0.4037], ["H", "2a", 0.234, 0.5051, 0.13], ["H", "2a", 0.2786, 0.7563, 0.7476], ["H", "2a", 0.3138, 0.6596, 0.5921], ["H", "2a", 0.3743, 0.4511, 0.3667], ["H", "2a", 0.4216, 0.2097, 0.5806], ["H", "2a", 0.3845, 0.843, 0.1033], ["H", "2a", 0.4069, 0.4472, 0.4744], ["H", "2a", 0.4058, 0.853, 0.9342], ["H", "2a", 0.4635, 0.477, 0.7417], ["O", "2a", 0.098, 0.0472, 0.7634], ["O", "2a", 0.133, 0.1489, 0.1534], ["O", "2a", 0.2876, 0.2638, 0.2847], ["O", "2a", 0.3488, 0.3272, 0.5766], ["O", "2a", 0.425, 0.5207, 0.4209], ["O", "2a", 0.477, 0.1584, 0.7555], ["N", "2a", 0.2411, 0.1669, 0.749]], "relaxed_in": "r²SCAN+rVV10", "before_relaxation": {"source": "a measured one from the Crystallography Open Database", "space_group": "P2_1", "cell": {"a": 5.331, "b": 7.848, "c": 14.735, "beta": 95.88}, "sites": [["C", "2a", 0.0191, 0, 0.4214], ["C", "2a", 0.0532, 0.579, 0.9941], ["C", "2a", 0.0703, 0.5702, 0.901], ["C", "2a", 0.0991, 0.1905, 0.2422], ["C", "2a", 0.1092, 0.3348, 0.6118], ["C", "2a", 0.1239, 0.3333, 0.7169], ["C", "2a", 0.1266, 0.6561, 0.6182], ["C", "2a", 0.1518, 0.6533, 0.7224], ["C", "2a", 0.2391, 0.5017, 0.0526], ["C", "2a", 0.266, 0.4862, 0.8639], ["C", "2a", 0.2687, 0.4859, 0.7615], ["C", "2a", 0.4389, 0.4178, 0.018], ["C", "2a", 0.4527, 0.4112, 0.9245], ["H", "2a", 0.0074, 0.2353, 0.5866], ["H", "2a", 0.0307, 0.0043, 0.4888], ["H", "2a", 0.0372, 0.7611, 0.5961], ["H", "2a", 0.0519, 0.8361, 0.2651], ["H", "2a", 0.0832, 0.1368, 0.9828], ["H", "2a", 0.1926, 0.0025, 0.4031], ["H", "2a", 0.2302, 0.506, 0.1167], ["H", "2a", 0.2694, 0.7476, 0.744], ["H", "2a", 0.2965, 0.6577, 0.5967], ["H", "2a", 0.393, 0.4621, 0.3782], ["H", "2a", 0.4084, 0.2301, 0.5834], ["H", "2a", 0.4093, 0.855, 0.0985], ["H", "2a", 0.411, 0.4581, 0.4665], ["H", "2a", 0.4341, 0.865, 0.9416], ["H", "2a", 0.4477, 0.4797, 0.7471], ["O", "2a", 0.1049, 0.0517, 0.7667], ["O", "2a", 0.128, 0.1454, 0.155], ["O", "2a", 0.2763, 0.2578, 0.2851], ["O", "2a", 0.3526, 0.3302, 0.5801], ["O", "2a", 0.4337, 0.5176, 0.4209], ["O", "2a", 0.4758, 0.1589, 0.7577], ["N", "2a", 0.2452, 0.169, 0.751]]}}, "values": {"formation_energy_eV_per_atom": -0.329, "energy_above_hull_meV_per_atom": 263, "cohesive_energy_eV_per_atom": 4.82, "band_gap_eV": 2.82, "gap_is_direct": false, "least_direct_gap_eV": 2.9, "density_g_per_cm3": 1.6, "volume_Å3_per_atom": 8.36, "magnetic_order": "none", "covalent_groups_of_non_metals_per_formula_unit": {"C13H13NO5": 1, "H2O": 1}, "dimensions_of_bonding": 0, "is_polar": true, "nearest_neighbours_Å": {"H–O": 0.97, "C–H": 1.08, "C–O": 1.21, "O–N": 1.22, "C–C": 1.39}, "neighbours": {"C1 and C7": "2 H at 1.09 Å (107° apart) and 2 C at 1.52 to 1.53 Å (C–C–C 111 to 112°)", "C2, C9, C12 and C13": "1 H at 1.08 Å and 2 C at 1.39 Å (C–C–C 119 to 121°)", "C3": "2 C at 1.39 Å and 1 O at 1.39 Å", "C4": "2 O at 1.21 and 1.35 Å (117° apart) and 1 C at 1.50 Å", "C5": "1 H at 1.10 Å, 1 O at 1.41 Å and 2 C at 1.52 and 1.55 Å", "C6": "1 H at 1.09 Å, 1 N at 1.50 Å and 2 C at 1.53 and 1.55 Å", "C8 and C11": "1 H at 1.09 to 1.10 Å and 3 C at 1.50 to 1.54 Å", "C10": "3 C (2 at 1.39 and 1 at 1.50 Å)", "H1, H2, H3, H4, H5, H6, H7, H8, H9, H12, H14 and H15": "1 C at 1.08 to 1.10 Å", "H10 and H13": "1 O at 0.97 to 0.98 Å, facing 1 O at 1.80 to 1.91 Å (O–H···O 164 to 174°)", "H11": "1 O at 0.99 Å, facing 1 O at 1.68 Å (O–H···O 172°)", "O1 and O6": "1 N at 1.22 Å", "O2": "2 C at 1.35 and 1.39 Å (121° apart)", "O3": "1 C at 1.21 Å", "O4": "1 H at 0.99 Å and 1 C at 1.41 Å", "O5": "2 H at 0.97 and 0.98 Å (106° apart)", "N": "2 O at 1.22 Å (125° apart) and 1 C at 1.50 Å"}, "lowest_mixture_of_other_formulas": [{"formula": "H2O", "space_group": "R-3", "share_of_atoms": 0.429, "formation_energy_eV_per_atom": -1.067, "structure_is_from": "the Materials Project"}, {"formula": "C", "share_of_atoms": 0.371}, {"formula": "NH3·H2O", "space_group": "Pbca", "share_of_atoms": 0.2, "formation_energy_eV_per_atom": -0.675}], "energy_above_that_mixture_meV_per_atom": 263}, "measured": ["Measured at 100 K: a = 5.331 Å, b = 7.848 Å, c = 14.735 Å and β = 95.88° (Hong et al., Organic & biomolecular chemistry, 2011; COD 7151710). The relaxed volume is 4.6% smaller. In the measured cell, the relaxed fractional coordinates put every atom but H within 0.08 Å of its measured place, and every H within 0.21 Å. A measured place of H is often rough, above all where it was found with X-rays, which hardly see H and put it too near the atom that it is bonded to."], "notes_on_the_results": {"notes": ["DFT reaches this structure both by itself and after a learned potential has taken the relaxation's first steps. No distortion of lower symmetry was looked for, except any that an order of spins or orbitals brings, so the crystal may be unstable against one.", "The strongest bonds, judged by their lengths, form separate C₁₃H₁₃O₅N and H₂O groups, and the shortest contact between those is H–O at 1.68 Å. Between atoms other than H it is O–O at 2.66 Å.", "No moments survive from a start with parallel spins.", "The band gap is indirect, from a point near k = (0.44, 0, −0.22) to the zone-boundary point k = (0, 0.5, 0). The least direct gap lies at the zone-boundary point k = (0.5, 0.5, −0.5). Here k is in the reciprocal axes of the conventional cell."]}, "run_times": {"relaxation_and_ground_state": ["The learned potential PET-MAD, first guess at the structure, which DFT may not use (70 atoms): 78 s on 4 vCPUs (AMD EPYC).", "r²SCAN+rVV10 single point, 2 runs (70 atoms, 20 k-points, spin-polarised): 27 to 35 s each on 16 vCPUs (Intel Xeon).", "r²SCAN+rVV10 relaxation, 3 runs (70 atoms): from 34 s (12 k-points, 12 steps) to 88 s (20 k-points, 14 steps) on 16 vCPUs (Intel Xeon), summing to 2.7 min.", "r²SCAN+rVV10 single point with band energies, 2 runs (70 atoms, 20 k-points): 46 s (bands at 57 k-points) and 46 s (bands at 36 k-points) on 16 vCPUs (Intel Xeon).", "Together these used 90 vCPU-minutes."]}}